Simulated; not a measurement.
{"conductor": "RuAl (CsCl type)", "boundary": "Σ5 (210)[001] symmetric tilt boundary", "disorientation_deg": 36.9, "guest": "Cu in place of Ru", "series": ["The resistance that guests add to the Σ5 (210)[001] symmetric tilt boundary of RuAl (CsCl type)", "The resistance that Cu adds to conductors' grain boundaries"], "method": "Landauer transmission at zero bias between two semi-infinite perfect crystals, from plane-wave PAW DFT in our DFT code, in r²SCAN, PBEsol and LAK (the meta-GGA of Lebeda, Aschebrock and Kümmel), all on one structure. The junction's potential comes from a slab of 158 atoms, with about 15 Å or more of each crystal, k-points that span 38 Å or more, a Gaussian smearing of 0.1 eV and no search for lower electronic states. Each crystal's potential comes from a bulk run of its own. The plane waves fade out smoothly around 450 eV in r²SCAN, 360 eV in PBEsol and 570 eV in LAK. The conductance per area, G, is averaged over the electrons' energies at 300 K, with the atoms at rest, and is summed over 518 inequivalent k-points in r²SCAN, which the program refined. With G₁ and G₂ the perfect crystals' ballistic conductances, the specific resistance is 1/G − (1/G₁ + 1/G₂)/2, a formula that takes the arriving electrons' directions to be randomised. 1 fΩ m² is 10⁻¹⁵ Ω m². Those sizes and methods are of the cell with 2.51 guests per nm². The clean boundary has the same cutoffs, in its own repeat.", "structure_found_by": "The clean boundary is flat, ordered and at 0 K. 1,671 trials on interatomic potentials, ranked by the learned potential PET-MAD, proposed its forms, at the crystal's own composition. r²SCAN relaxed the best in a periodic bicrystal, whose boundaries are about 12 Å apart, and this is the lowest that ended soundly, or the simplest that ties with it. It was then set between two perfect crystals at r²SCAN's lattice, which were held at the offset of that bicrystal's grains, and r²SCAN relaxed the 24 Å between them again, in a slab with about 7 Å or more of each. At 0.84 guests per nm², a learned potential proposed the guest's sites, r²SCAN relaxed 6 of them, and the lowest sound one was taken. Each denser cell starts from that site in a smaller repeat, with no new search, so it needn't be the lowest form at its coverage, and whether it would form wasn't calculated. Every cell was relaxed as a bicrystal with guests at one of its two boundaries, whose grains could part and slide, and then between perfect crystals as the clean one was. The guests are an ordered array, and not a random one. The dilute guest had no moment over 0.1 μB, so no cell has spin.", "tests": "On 15 ordered grain boundaries in 11 conductors, 25 Å of each crystal in the slab changed the resistance by at most 0.5%. Relaxing a region about 10 Å thicker around each of those boundaries changed its resistance by at most 2%. As a second code, SIESTA with TBtrans repeated 200 of our smaller ordered boundaries in PBEsol, on the same structures and by the same formula. Of those, 95 had a guest, and 183 were drawn at random. It gave no result on 2 more. Our DFT code's whole resistance differed from SIESTA's by a median 1.3%, and by at most 20%. In seven null tests, in which the guest was the host's own atom in a shaken supercell, the resistance came within 1.5% of the clean boundary's, and our margin for a real change is twice that. Without the refined run, what the guests add in the main method moved by a median 0.2% of the clean boundary's resistance, and by at most 3%, in 51 cells of 19 cases. A null test at copper's coherent twin was then 3.6% off, so without that run the margin is 7% at a boundary that reflects under a tenth.", "lab_check": "We found no usable measurement of what a known amount of an impurity adds to a boundary's resistance. On elemental metals' clean boundaries this method missed its lab check, as in earlier studies, since real polycrystals resisted up to several times as much.", "the_dilute_site": {"about": "In r²SCAN, PBEsol and RPBE, on r²SCAN's structures, scaled to each method's lattice, at a fixed length and at 0 K. A negative energy favours the boundary over the guest's lowest such site in the bulk. In 20 tests, twice the area moved such an energy by about 0.04 eV on average (3 to 6% of the mean size), and by 0.2 eV at most. The lab check above isn't of these energies.", "sort": "in place of Ru", "distance_from_the_boundary's_plane_A": 0.73, "segregation_energy_eV": {"r²SCAN": 0.05, "PBEsol": -0.01, "RPBE": 0.0}}, "by_coverage": [{"guests_per_nm2": 0.84, "guests'_spacing_along_their_rows_and_between_those_A": [8.9, 13.3], "doubts": ["Some of these results are doubtful; see the notes after them."], "results": {"r²SCAN": {"specific_resistance_fOhm_m2": 1.93, "conductance_per_fOhm_m2": 0.3731, "perfect_crystal's_ballistic_conductance_per_fOhm_m2": 1.34, "percent_of_channels_reflected": 72.1, "program's_estimate_of_the_k_sum's_error_in_the_conductance_percent": 0.8}, "PBEsol": {"specific_resistance_fOhm_m2": 1.81, "conductance_per_fOhm_m2": 0.3909, "perfect_crystal's_ballistic_conductance_per_fOhm_m2": 1.34, "percent_of_channels_reflected": 70.8, "program's_estimate_of_the_k_sum's_error_in_the_conductance_percent": 0.9}, "LAK": {"specific_resistance_fOhm_m2": 2.1, "conductance_per_fOhm_m2": 0.3508, "perfect_crystal's_ballistic_conductance_per_fOhm_m2": 1.33, "percent_of_channels_reflected": 73.6, "program's_estimate_of_the_k_sum's_error_in_the_conductance_percent": 0.8}}, "clean_boundary's_specific_resistance_fOhm_m2": {"r²SCAN": 1.81, "PBEsol": 1.7, "LAK": 1.95}, "added_resistance_fOhm_m2": {"r²SCAN": 0.12, "PBEsol": 0.11, "LAK": 0.15}, "added_as_percent_of_the_clean": {"r²SCAN": 7, "PBEsol": 7, "LAK": 8}, "agreement": "All 3 methods with a value have it raise the resistance, by 7% to 8%.", "in_r²SCAN": {"guest's_neighbours_within_1.25_times_its_shortest_bonds_A": {"Al": [2.34, 2.82, 2.84], "Ru": [2.55, 2.55, 2.61, 2.61, 2.8, 2.8]}, "widening_over_the_clean_boundary_A": -0.03, "grains'_slide_from_the_start_A": 0.05, "largest_change_in_a_distance_under_3.5_A_from_the_start_A": 0.04, "guest's_Bader_charge_e": "left out, as the program doubted its basins"}, "notes_on_the_results": {"doubts": ["In r²SCAN and PBEsol and LAK this cell or the clean one lacks the second, refined self-consistent run, so their difference is less sure.", "In the transmission's longer slab r²SCAN leaves a force of 0.16 eV/Å on a relaxed atom."]}}, {"guests_per_nm2": 2.51, "guests'_spacing_along_their_rows_and_between_those_A": [3.0, 13.4], "doubts": ["Some of these results are doubtful; see the notes after them."], "results": {"r²SCAN": {"specific_resistance_fOhm_m2": 1.87, "conductance_per_fOhm_m2": 0.382, "perfect_crystal's_ballistic_conductance_per_fOhm_m2": 1.34, "percent_of_channels_reflected": 71.4, "program's_estimate_of_the_k_sum's_error_in_the_conductance_percent": 0.8}, "PBEsol": {"specific_resistance_fOhm_m2": 1.77, "conductance_per_fOhm_m2": 0.3982, "perfect_crystal's_ballistic_conductance_per_fOhm_m2": 1.34, "percent_of_channels_reflected": 70.3, "program's_estimate_of_the_k_sum's_error_in_the_conductance_percent": 0.8}, "LAK": {"specific_resistance_fOhm_m2": 2.03, "conductance_per_fOhm_m2": 0.3598, "perfect_crystal's_ballistic_conductance_per_fOhm_m2": 1.33, "percent_of_channels_reflected": 73.0, "program's_estimate_of_the_k_sum's_error_in_the_conductance_percent": 0.8}}, "clean_boundary's_specific_resistance_fOhm_m2": {"r²SCAN": 1.81, "PBEsol": 1.7, "LAK": 1.95}, "added_resistance_fOhm_m2": {"r²SCAN": 0.06, "PBEsol": 0.07, "LAK": 0.08}, "added_as_percent_of_the_clean": {"r²SCAN": 3, "PBEsol": 4, "LAK": 4}, "agreement": "All 3 methods with a value have it raise the resistance, by 3% to 4%.", "in_r²SCAN": {"guest's_neighbours_within_1.25_times_its_shortest_bonds_A": {"Al": [2.35, 2.75, 2.93, 3.05], "Ru": [2.54, 2.54, 2.59, 2.59, 2.75, 2.75], "Cu": [2.98, 2.98]}, "widening_over_the_clean_boundary_A": -0.06, "grains'_slide_from_the_start_A": 0.25, "largest_change_in_a_distance_under_3.5_A_from_the_start_A": 0.2, "guest's_Bader_charge_e": "left out, as the program doubted its basins"}, "notes_on_the_results": {"doubts": ["In r²SCAN and PBEsol and LAK this cell or the clean one lacks the second, refined self-consistent run, so their difference is less sure.", "In the transmission's longer slab r²SCAN leaves a force of 0.16 eV/Å on a relaxed atom."]}}], "the_boundary": {"about": "In r²SCAN, for the clean boundary in the periodic bicrystal. A bond joins unlike atoms within 3.23 Å. An atom is disturbed if its neighbours lie, as a root mean square, over a tenth of the shortest bond from their places in either grain.", "lattice_constants_A": [2.983, 2.983, 2.983], "energy_J_m2": 1.198, "excess_volume_A3_per_A2": 0.22, "repeat's_area_A2": 39.8, "the_boundary's_plane_is": "no mirror or glide plane", "disturbed_atoms_per_nm2": 40.2, "net_bonds_missing_per_nm2": 15.1, "shortest_distances_A": {"bicrystal": {"Al–Al": 2.62, "Al–Ru": 2.42, "Ru–Ru": 2.56}, "bulk": {"Al–Al": 2.98, "Al–Ru": 2.58, "Ru–Ru": 2.98}}}, "structure_at_2.51_guests_per_nm2": {"guest's_place_among_the_atoms_between_counted_from_0": 33, "repeat_in_the_plane_A": [[2.983, 0.0, 0.0], [0.0, 13.3405, 0.0]], "lower_crystal": {"fills_the_heights_below_A": -0.249, "vectors_A": [[2.983, 0.0, 0.0], [0.0, 6.6703, 0.0], [0.0, -2.6681, 1.3341]], "atoms_A": [["Ru", 0.001, 6.481, 6.088], ["Al", 1.492, 5.814, 8.089]]}, "atoms_between_A": [["Al", 1.492, 8.485, 0.078], ["Al", 1.492, 1.812, 0.083], ["Ru", 0.001, 3.812, 0.748], ["Ru", 0.001, 10.485, 0.752], ["Al", 1.492, 5.817, 1.419], ["Al", 1.492, 12.485, 1.426], ["Ru", 0.001, 1.147, 2.084], ["Ru", 0.001, 7.826, 2.078], ["Al", 1.492, 3.156, 2.747], ["Al", 1.492, 9.826, 2.752], ["Ru", 0.001, 11.82, 3.436], ["Ru", 0.001, 5.159, 3.424], ["Al", 1.492, 0.489, 4.088], ["Al", 1.492, 7.171, 4.067], ["Ru", 0.001, 9.172, 4.759], ["Ru", 0.001, 2.5, 4.747], ["Al", 1.492, 11.148, 5.472], ["Al", 1.492, 4.488, 5.435], ["Ru", 0.001, 6.516, 6.052], ["Ru", 0.001, 13.162, 6.079], ["Al", 1.492, 1.834, 6.726], ["Al", 1.492, 8.504, 6.758], ["Ru", 0.001, 3.815, 7.451], ["Ru", 0.001, 10.46, 7.499], ["Al", 1.492, 5.823, 7.987], ["Al", 1.492, 12.498, 8.046], ["Ru", 0.001, 1.174, 8.729], ["Ru", 0.001, 7.77, 8.757], ["Al", 1.492, 3.098, 9.472], ["Al", 1.492, 9.674, 9.58], ["Ru", 0.001, 5.181, 9.984], ["Ru", 0.001, 11.799, 10.047], ["Al", 1.492, 0.509, 10.557], ["Cu", 1.492, 7.173, 10.72], ["Al", 1.493, 4.448, 11.785], ["Ru", 0.001, 2.354, 11.81], ["Al", 1.493, 11.137, 11.84], ["Ru", 0.001, 9.13, 11.946], ["Al", 1.493, 7.283, 13.068], ["Al", 1.493, 0.62, 13.131], ["Ru", 0.001, 5.221, 13.565], ["Ru", 0.001, 11.919, 13.593], ["Al", 1.493, 9.859, 14.185], ["Al", 1.493, 3.21, 14.199], ["Ru", 0.001, 7.931, 14.929], ["Ru", 0.001, 1.29, 14.949], ["Al", 1.493, 5.93, 15.599], ["Al", 1.493, 12.607, 15.616], ["Ru", 0.001, 10.599, 16.212], ["Ru", 0.001, 3.939, 16.22], ["Al", 1.493, 8.622, 16.926], ["Al", 1.493, 1.963, 16.947], ["Ru", 0.001, 6.619, 17.588], ["Ru", 0.001, 13.291, 17.592], ["Al", 1.493, 4.611, 18.227], ["Al", 1.493, 11.278, 18.221], ["Ru", 0.001, 9.289, 18.919], ["Ru", 0.001, 2.622, 18.929], ["Al", 1.493, 7.279, 19.585], ["Al", 1.493, 0.608, 19.587], ["Ru", 0.001, 11.941, 20.243], ["Ru", 0.001, 5.274, 20.246], ["Al", 1.493, 9.945, 20.926], ["Al", 1.493, 3.277, 20.932], ["Ru", 0.001, 1.269, 21.586], ["Ru", 0.001, 7.94, 21.584], ["Al", 1.493, 12.603, 22.246], ["Al", 1.493, 5.934, 22.248], ["Ru", 0.001, 3.934, 22.934], ["Ru", 0.001, 10.604, 22.932]], "upper_crystal": {"fills_the_heights_above_A": 23.251, "vectors_A": [[-2.983, 0.0, 0.0], [0.0, -6.6703, 0.0], [0.0, 2.6681, 1.3341]], "atoms_A": [["Ru", 2.984, 1.272, 14.914], ["Al", 1.493, 1.939, 16.915]]}}, "notes_on_the_results": {"doubts": ["In r²SCAN the guest hardly binds to this boundary, if at all, so it wouldn't gather there. Its site lies 0.7 Å from the plane."]}, "run_times": ["r²SCAN relaxation between two leads, in our DFT code (110 atoms): 31 s on one H200.", "r²SCAN relaxation of a bicrystal and its third vector, in our DFT code, 2 runs (204 atoms): 55 to 104 s each on 32 vCPUs (AMD EPYC).", "r²SCAN relaxation between two leads, in our DFT code, 2 runs (110 to 330 atoms): 188 to 795 s each on 32 vCPUs (AMD EPYC, Intel Xeon).", "r²SCAN transmission in our DFT code (474 atoms): 755 s on one H100.", "PBEsol transmission in our DFT code (474 atoms): 521 s on one H100.", "LAK transmission in our DFT code (474 atoms): 2,058 s on one H100.", "r²SCAN transmission in our DFT code, 2 runs (158 atoms): 1,439 to 1,518 s each on 32 vCPUs (AMD EPYC, Intel Xeon).", "PBEsol transmission in our DFT code, 2 runs (158 atoms): 1,074 to 1,221 s each on 32 vCPUs (AMD EPYC, AMD EPYC 9755).", "LAK transmission in our DFT code, 2 runs (158 atoms): 971 to 3,947 s each on 32 vCPUs (AMD EPYC, Intel Xeon).", "r²SCAN relaxation of a bicrystal and its third vector, in our DFT code, 2 runs (68 atoms): 99 to 251 s each on 16 vCPUs (Intel Xeon, Intel Xeon Platinum 8488C)."]}